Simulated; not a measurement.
{"formula": "C9H17CoN6", "space_group": "P-1", "property": "effective masses", "method": {"name": "r²SCAN+rVV10 without spin–orbit coupling or phonons, as the bare bands' conductivity masses, averaged over each edge's carriers at 300 K", "program": "The DFT code and BoltzTraP2 26.3.1"}, "notes": ["A carrier's mass is the harmonic mean over directions.", "The distance to the next band is the least at one k-point, among the states within 0.1 eV of the edge.", "A density-of-states mass gives the effective density of states at 300 K, and can lie under the conductivity mass where a band isn't parabolic.", "Values are capped at 50 mₑ. A heavier mass is only rough, and the interpolation's noise can make it far too light.", "Coordinates of k are in the reciprocal axes of the conventional cell.", "The remaining notes are on the crystal's structure and ground state.", "In a crystal of molecules, the gap in r²SCAN+rVV10 was typically 35 to 45% narrower than by G₀W₀ in our tests."], "caution": "Some of these results are doubtful; see the notes after them.", "structure": {"cell": {"a": 6.505, "b": 7.057, "c": 13.989, "alpha": 77.82, "beta": 79.26, "gamma": 67.89}, "sites": [["Co", "2i", 0.236, 0.4507, 0.2178], ["C", "2i", 0.018, 0.5858, 0.7032], ["C", "2i", 0.0102, 0.7755, 0.0747], ["C", "2i", 0.0646, 0.141, 0.8292], ["C", "2i", 0.0524, 0.8097, 0.3321], ["C", "2i", 0.2396, 0.7027, 0.3963], ["C", "2i", 0.2932, 0.4712, 0.4221], ["C", "2i", 0.3204, 0.1866, 0.1871], ["C", "2i", 0.4724, 0.1364, 0.3734], ["C", "2i", 0.5023, 0.5241, 0.8579], ["N", "2i", 0.0833, 0.5478, 0.0992], ["N", "2i", 0.1201, 0.7519, 0.2327], ["N", "2i", 0.1717, 0.6113, 0.6521], ["N", "2i", 0.3357, 0.5133, 0.9017], ["N", "2i", 0.3648, 0.0271, 0.1621], ["N", "2i", 0.4016, 0.3603, 0.3371], ["H", "2i", 0.0027, 0.9783, 0.325], ["H", "2i", 0.0536, 0.4965, 0.8906], ["H", "2i", 0.0934, 0.2336, 0.6356], ["H", "2i", 0.1053, -0.0269, 0.8396], ["H", "2i", 0.1249, 0.1658, 0.9721], ["H", "2i", 0.1537, 0.8148, 0.0349], ["H", "2i", 0.1422, 0.4349, 0.4513], ["H", "2i", 0.2118, 0.1769, 0.7919], ["H", "2i", 0.1881, 0.4861, 0.0405], ["H", "2i", 0.1904, 0.7656, 0.4656], ["H", "2i", 0.2447, 0.811, 0.2015], ["H", "2i", 0.3248, 0.0937, 0.4004], ["H", "2i", 0.3904, 0.735, 0.3603], ["H", "2i", 0.407, 0.4082, 0.4789], ["H", "2i", 0.4244, 0.9007, 0.5672], ["H", "2i", 0.4319, 0.9492, 0.686], ["H", "2i", 0.4526, 0.6093, 0.6845]], "relaxed_in": "r²SCAN+rVV10", "starting_structure": "a measured one from the Crystallography Open Database"}, "values": {"electron_mass_mₑ": 13, "electron_masses_by_direction_mₑ": {"at 8° from a": 6.4, "at 8° from [01−1]": 22, "at 33° from [1−10]": 44}, "electron_density_of_states_mass_mₑ": 7.9, "effective_density_of_conduction_states_at_300_K_per_cm3": 5.5e+20, "conduction_bottom_at": "Γ", "distance_to_the_next_conduction_band_eV": 0.01, "hole_mass_mₑ": 6.7, "hole_masses_by_direction_mₑ": {"along a": 2.3, "at 10° from the normal to the ac plane": "over 50", "normal to the ab plane": "over 50"}, "hole_density_of_states_mass_mₑ": 9.1, "effective_density_of_valence_states_at_300_K_per_cm3": 6.9e+20, "valence_top_at": "zone-boundary point k = (0.5, 0.5, 0)", "distance_to_the_next_valence_band_eV": 0.0}, "ground_state": {"method": "r²SCAN+rVV10", "program": "dft", "energy_above_hull_meV_per_atom": 147, "magnetic_order": "none"}, "notes_on_the_results": {"notes": ["Holes, whose edge lies at the zone-boundary point k = (0.5, 0.5, 0): 2.31 mₑ along a, 75 at 10° from the normal to the ac plane and 530 normal to the ab plane, with a harmonic mean of 6.71. Their density-of-states mass, with all bands and valleys, is 9.07 mₑ. At the edge's own wavevector, the next band lies 0.07 eV lower. Among the states within 0.1 eV of the edge, that vertical distance falls to zero.", "HSE06 puts the valence top at zone-boundary point k = (0.5, 0.5, 0.5), so the holes' masses may differ from these.", "The remaining notes are on the crystal's structure and ground state.", "Its volume ends 6% smaller than in the measured structure from which it began. The calculation leaves out thermal and zero-point expansion."], "on_the_method": {"known_error": "We have no test on crystals of molecules or on bands as narrow as its electrons' and holes', whose masses depend strongly on the functional, and whose real carriers often hop as small polarons."}}, "run_times": {"this_property": ["r²SCAN+rVV10 single point with band energies, 4 runs (66 atoms, 24 k-points): from 13 s (bands at 58 k-points) to 2.6 min (bands at 320 k-points) on 16 vCPUs, summing to 4.0 min.", "BoltzTraP2, band interpolation and Boltzmann transport (66 atoms, 8 bands, 310 irreducible k-points): 6 s on 4 vCPUs (AMD EPYC).", "Together these used 64 vCPU-minutes."]}}